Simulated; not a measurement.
{"formula": "Na2CeGeSe4", "space_group": "P2/m", "property": "orbital make-up of the electronic states", "method": {"name": "r²SCAN+rVV10, with Löwdin's projections of the states", "program": "our DFT code", "known_error": "In our tests on 61 crystals, our DFT code and VASP agreed within 0.05 eV on a centre and 1 point on a share nine times in ten, but another choice of orbitals often changes a share by 10 to 60% of itself, and typically moves a centre by 0.1 eV, or by 0.3 for an early metal's d and 0.7 for a metal's p."}, "notes": ["Our DFT code projects the states on free atoms' orbitals, made orthogonal by Löwdin's method, and our own script averages over energy, so counts and shares are approximate.", "A shell's centre is the mean energy of the middle 80% of its filled states, over all its element's atoms, and its marks are the means around their 10% and 90% points. Its count includes its share of the bonds, so a formally empty shell has one too.", "Energies are from the valence-band top, and states are counted down to −12 eV, or −17 for Ce 5d, Ge 4s, Ge 4p and Se 4p. A shell may have gaps between its marks, so its centre is a mean and needn't be a level. Weight in a distant band can pull a mark far out, and the centre too.", "The shares of the highest filled and the lowest empty state are means over any states that are degenerate with them. Those within 0.3 eV can differ, since a flatter band nearby can outweigh that state.", "The rest of the states lies in shells that aren't named, such as most elements' outer s, or in no orbital, as between the atoms. Most metals' empty p shells aren't projected on, so their neighbours' counts and shares take in part of that weight.", "The d shell of Ce is wide enough to take in part of the neighbours' states, so its weight in the filled states can be too high.", "These states are calculated without spin–orbit coupling, which would split Ce 4f and Se 4p.", "The remaining notes are on the crystal's structure and ground state.", "r²SCAN leaves the 4f electron of trivalent Ce at the Fermi level, which can make an insulator a metal. A partly filled 4f shell has several states in r²SCAN, and a calculation can end in one that is up to 0.1 eV per atom above the lowest."], "caution": "The crystal's structure or ground state is in some doubt; see the notes after the results.", "structure": {"cell": {"a": 7.152, "b": 4.144, "c": 7.137, "beta": 108.96}, "sites": [["Na", "1a", 0, 0, 0], ["Na", "1e", 0.5, 0.5, 0], ["Ce", "1f", 0, 0.5, 0.5], ["Ge", "1g", 0.5, 0, 0.5], ["Se", "2m", 0.2477, 0, 0.7309], ["Se", "2n", 0.257, 0.5, 0.2741]], "relaxed_in": "r²SCAN+rVV10", "starting_structure": "a calculated one from the Alexandria database"}, "values": {"filled_shells": {"Ce 5d": {"electrons_per_atom": 2.2, "centre_eV": null, "lower_mark_eV": null, "upper_mark_eV": -1.1}, "Ce 4f": {"electrons_per_atom": 1.0, "centre_eV": -1.14, "lower_mark_eV": -2.2, "upper_mark_eV": -0.2}, "Ge 4s": {"electrons_per_atom": 1.9, "centre_eV": -6.25, "lower_mark_eV": -9.7, "upper_mark_eV": -0.3}, "Ge 4p": {"electrons_per_atom": 1.8, "centre_eV": null, "lower_mark_eV": null, "upper_mark_eV": -1.9}, "Se 4p": {"electrons_per_atom": 4.6, "centre_eV": -2.1, "lower_mark_eV": -3.7, "upper_mark_eV": -0.9}}, "shares_within_0.3_eV_of_the_valence_band_top_percent": {"Se 4p": 54, "Ge 4s": 20, "Ce 4f": 16, "Ce 5d": 7, "Ge 4p": 1, "the rest": 2}, "shares_within_0.3_eV_of_the_conduction_band_bottom_percent": {"Ce 4f": 97, "Se 4p": 2, "Ce 5d": 1}, "shares_of_the_highest_filled_state_percent": {"Se 4p": 44, "Ce 4f": 37, "Ge 4s": 17, "the rest": 2}, "shares_of_the_lowest_empty_state_percent": {"Ce 4f": 99, "the rest": 1}}, "ground_state": {"method": "r²SCAN+rVV10", "program": "our DFT code", "energy_above_hull_meV_per_atom": 81, "magnetic_order": "none"}, "notes_on_the_results": {"notes": ["Part of Ce 5d lies far down, among the s bands, which pull its lower mark down to −12.0 eV, and can pull its centre too, which comes out at −3.46 eV, so neither is given as a value.", "Part of Ge 4p lies far down, among the s bands, which pull its lower mark down to −11.3 eV, and can pull its centre too, which comes out at −3.88 eV, so neither is given as a value.", "The remaining notes are on the crystal's structure and ground state.", "In r²SCAN+rVV10, a gap as narrow as this crystal's is often half the real one, or less.", "Its Ce comes out tetravalent, with no moment, which is doubtful in a compound without N, O, F or Cl: in our tests Ce was trivalent in all 30 such compounds that had a gap and a measured structure, though most of their formulas ask for that. So the real crystal, if it exists, may have moments on Ce, and then a narrower gap or none, whatever the method's usual error."]}, "run_times": {"this_property": ["Our DFT code, r²SCAN+rVV10 single point with density of states (8 atoms, 175 k-points, 1,008-point k-mesh for the density of states): 35 s on 16 vCPUs (Intel Xeon)."]}}